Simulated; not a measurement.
{"formula": "ZrRh3B", "space_group": "Pm-3m", "property": "electric field gradients and quadrupole couplings", "method": {"name": "r²SCAN", "program": "dft", "known_error": "In our tests on 74 crystals, 83 quadrupole couplings of various elements lay typically 10% from the measured ones, and within 25% four times in five, though small ones can be far off."}, "notes": ["The gradients are for atoms at rest. Vzz is the tensor's principal value of largest size."], "structure": {"cell": {"a": 4.11}, "sites": [["Zr", "1a", 0, 0, 0], ["Rh", "3c", 0, 0.5, 0.5], ["B", "1b", 0.5, 0.5, 0.5]], "relaxed_in": "r²SCAN", "starting_structure": "a calculated one from the Materials Project"}, "values": {"sites": {"Zr": {"Vzz_1e21_V_per_m2": 0.0}, "Rh": {"Vzz_1e21_V_per_m2": -3.69, "asymmetry": 0.0, "Vzz_axis": "along ⟨100⟩ (towards a neighbouring B)"}, "B": {"Vzz_1e21_V_per_m2": 0.0}}}, "ground_state": {"method": "r²SCAN", "program": "dft", "energy_above_hull_meV_per_atom": 36, "magnetic_order": "none"}, "notes_on_the_results": {"notes": ["By Löwdin's projections, Rh's d orbitals hold 8.31 electrons, and dxy + dx²−y² − (dxz + dyz)/2 − dz² is +0.30, with z along the axis of Vzz. These counts move charge from anions to cations, so they compare only between sites with like neighbours, and to about 0.03 electron. A positive imbalance makes Vzz more positive, but uneven p orbitals, which aren't counted, often outweigh it."]}, "run_times": {"this_property": ["r²SCAN single point with electric field gradients, 2 runs (5 atoms): 10 s (2,916 k-points) and 15 s (5,488 k-points) on 4 vCPUs (Intel Xeon).", "r²SCAN single point (5 atoms, 1,372 k-points): 5 s on 4 vCPUs (Intel Xeon).", "Together these used 2.0 vCPU-minutes."]}}